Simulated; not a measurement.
{"formula": "Ca(VO)2(PO4)2", "space_group": "Fdd2", "property": "electric field gradients and quadrupole couplings", "method": {"name": "r²SCAN+U (U = 1 eV on V)", "program": "dft", "known_error": "In our tests on 74 crystals, none a known magnet or with a U, 83 quadrupole couplings lay typically 10% from the measured ones, but small ones can be far off, and in four salts with nearly degenerate d orbitals Fe's Mössbauer splittings were mostly 1.6 to 3 times too large."}, "notes": ["The gradients are for atoms at rest. Vzz is the tensor's principal value of largest size. A coupling is the size of eQVzz/h, for the isotope's tabulated quadrupole moment Q (Stone, IAEA, INDC(NDS)-0833, 2021). A site's number counts its element's sites in the structure's order.", "The gradients are those of the magnetic state, whose order, uneven filling of the orbitals or slight distortion can give a site a gradient or an asymmetry that the structure's symmetry forbids. Where it makes a site's atoms differ, the largest is given. An NQR line leaves out the hyperfine field of that order, which would split it.", "The remaining notes are on the crystal's structure and ground state.", "r²SCAN+U can choose the wrong magnetic order, or give one to a crystal that really has none.", "A U can give moments to a compound with one d electron that really has none, as it does the metal SrVO₃, and VO₂, whose ions really pair."], "caution": "Some of these results are doubtful; see the notes after them.", "structure": {"cell": {"a": 11.671, "b": 15.824, "c": 7.207}, "sites": [["Ca", "8a", 0, 0, 0], ["V", "16b", 0.1112, 0.1186, 0.6063], ["P", "16b", 0.0004, 0.2077, 0.9951], ["O", "16b", 0.0006, 0.0831, 0.493], ["O", "16b", 0.0116, 0.1481, 0.8286], ["O", "16b", 0.0137, 0.3493, 0.6661], ["O", "16b", 0.1049, 0.2338, 0.4774], ["O", "16b", 0.108, 0.264, 0.012]], "relaxed_in": "r²SCAN+U (U = 1 eV on V)", "starting_structure": "a measured one from the Crystallography Open Database"}, "values": {"sites": {"Ca": {"Vzz_1e21_V_per_m2": 3.23, "asymmetry": 0.44, "isotope": "43Ca", "quadrupole_coupling_size_MHz": 3.19, "highest_NQR_line_MHz": 0.669}, "V": {"Vzz_1e21_V_per_m2": -1.84, "asymmetry": 0.95, "Vzz_axis": "at 19° to its shortest bond (to O)", "isotope": "51V", "quadrupole_coupling_size_MHz": 2.31, "highest_NQR_line_MHz": 0.447}, "P": {"Vzz_1e21_V_per_m2": 1.34, "asymmetry": 0.28}, "O1": {"Vzz_1e21_V_per_m2": -1.22, "asymmetry": 0.72, "isotope": "17O", "quadrupole_coupling_size_MHz": 0.757, "highest_NQR_line_MHz": 0.21}, "O2": {"Vzz_1e21_V_per_m2": 9.49, "asymmetry": 0.21, "isotope": "17O", "quadrupole_coupling_size_MHz": 5.88, "highest_NQR_line_MHz": 1.75}, "O3": {"Vzz_1e21_V_per_m2": 9.2, "asymmetry": 0.26, "isotope": "17O", "quadrupole_coupling_size_MHz": 5.7, "highest_NQR_line_MHz": 1.69}, "O4": {"Vzz_1e21_V_per_m2": 8.8, "asymmetry": 0.7, "isotope": "17O", "quadrupole_coupling_size_MHz": 5.45, "highest_NQR_line_MHz": 1.51}, "O5": {"Vzz_1e21_V_per_m2": 8.87, "asymmetry": 0.67, "isotope": "17O", "quadrupole_coupling_size_MHz": 5.49, "highest_NQR_line_MHz": 1.53}}}, "ground_state": {"method": "r²SCAN+U", "program": "dft", "energy_above_hull_meV_per_atom": 0, "magnetic_order": "ferromagnetic", "kind_of_order_is_decided_in_this_method": false}, "notes_on_the_results": {"notes": ["By Löwdin's projections, V's d orbitals hold 3.15 electrons, and dxy + dx²−y² − (dxz + dyz)/2 − dz² is +0.26, with z along the axis of Vzz. These counts move charge from anions to cations, so they compare only between sites with like neighbours, and to about 0.03 electron. A positive imbalance makes Vzz more positive, but uneven p orbitals, which aren't counted, often outweigh it.", "Where the asymmetry is near 1, Vzz's sign and axis say little.", "The remaining notes are on the crystal's structure and ground state.", "The magnetic order is undecided, since the lowest states are too close to rank with confidence.", "The gap depends on the order: in r²SCAN+U and on the same k-points, another state, with opposed spins and no net moment, has a gap that is 0.09 eV wider.", "The electrons with a U may settle in several states, and this is the lowest that a search found in this cell."]}, "run_times": {"this_property": ["r²SCAN+U single point with electric field gradients (30 atoms, 135 k-points, spin-polarised): 48 s on 16 vCPUs (AMD EPYC).", "r²SCAN+U single point (30 atoms, 135 k-points, spin-polarised): 64 s on 16 vCPUs (AMD EPYC).", "Together these used 30 vCPU-minutes."]}}